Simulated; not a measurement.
{"reaction": "[NbOF₂(OH)₂(H₂O)]⁻ + HF ⇌ [NbOF₃(OH)(H₂O)]⁻ + H₂O", "what": "Exchange of hydroxide, oxide or water for HF, to give Nb(V) with 3 × fluoride, at a net charge of −1", "ligand": {"name": "fluoride", "as_a_neutral_molecule": "HF", "SMILES_without_its_movable_protons,_and_with_its_donors_numbered": "[F-:1]"}, "about": "An equilibrium in water at 25 °C and infinite dilution, of the sort that decides what wet etches, cleans and polishes dissolve and keep in solution. A complex here has one central atom, and is given in its lowest form found, with whatever number of bound waters that has. Ions and ligands are crossed to fill series, so many of these species would really precipitate, polymerise or react further, or form too slowly to be seen, and none of that is considered.", "series": ["Exchange of hydroxide, oxide or water for HF, to give M(V) with 3 × fluoride, at a net charge of −1", "Exchange of hydroxide, oxide or water for L, with a charge of 0, to give Nb(V) with 3 × L, at a net charge of −1", "Exchange of hydroxide, oxide or water for HF, to give Nb(V) with n × fluoride, at a net charge of −1", "Exchange of hydroxide, oxide or water for HF, to give Nb(V) with 3 × fluoride, at a net charge of q"], "method": {"solvent": "There are two models of the water, both inside a continuum. The fuller one gives each solute 12 explicit outer waters, beyond any that are bound to its centre. The other has no outer waters. The continuum has no hydrogen bonds, and hydrates small or highly charged ions too weakly, so without outer waters a reaction that neutralises charge is often too favourable by many powers of ten.", "structures": "The learned potential OrbMol-v2, with a cheap continuum and corrections from DFT, searched the number of bound waters, the donors, the protons' places, the shape and the conformation. The lowest forms were then relaxed in B3LYP-D4 by PySCF, in C-PCM water with SMD's radii, with def2-SVP on H to F, def2-TZVP on heavier atoms (less the main groups' f functions), and diffuse functions on N, chalcogens and halogens. They were ranked by their free energy in ωB97M-V, the main method, less 8 kJ/mol for each bound water, which is our estimate of its gain from outer waters. The lowest was given outer waters, as were any close second and any likely form with one or two more bound waters, which may last only among outer ones. The lowest of those was then taken, by that method and the potential's vibrations, or by DFT's own where those were in doubt. It's used in every method. The model with no outer waters uses the form from which that cluster was begun, which needn't be its own lowest. Except under its clusters, a species is described below as it is with no outer waters.", "outer_waters": "The learned potential searched about 250 arrangements of the outer waters on that form, and B3LYP-D4 relaxed the whole of the likeliest cluster in which the solute keeps its protons and ligands. Its vibrations are from one-sided differences of DFT's forces, less the potential's estimate of their anharmonic error. A solute X has the chemical potential of X(H₂O)₁₂, less that of (H₂O)₁₂ at a twelfth of the liquid's concentration. One minimum so stands for the liquid's many arrangements. Bound waters may come off as it relaxes, which leaves more than 12 outer ones, and those further ones are subtracted at water's own chemical potential. The solute's conformation isn't searched again among the waters, so it may keep an inner hydrogen bond that they would really open. A free ligand, or an ion with only water's ligands, usually has the mean of two or three independent searches. Any CCSD(T) value with outer waters is ωB97M-V's, plus what CCSD(T) changes in the reaction without them, in which each proton is for this counted as H₃O⁺ less H₂O. There is none if a species has another form among the waters.", "free_energies": "All methods share the terms for nuclear motion: a rigid rotor with B3LYP-D4's unscaled harmonic vibrations, from differences of its forces, with Grimme's free-rotor entropy for modes under about 100 cm⁻¹. Small imaginary wavenumbers, which waters' nearly free turns often give, count as real. The terms include the spin's multiplicity and the symmetry number, which for a complex and its clusters is that of its donors on the nearest ideal polyhedron, halved if it's chiral and its ligand isn't. A linear complex has the whole molecule's, if that is larger. Other forms, conformers and orbital degeneracy aren't counted. Solutes are at 1 mol/L, and water is the pure liquid.", "stand_ins": "So it searched again, with a closed-shell element standing in for the centre, for the forms and outer waters of [NbOF₂(OH)₂(H₂O)]⁻, and for the forms and outer waters of [NbOF₃(OH)(H₂O)]⁻. DFT relaxed both results with the real element, and the second was taken if it was clearly lower or a new form.", "energies": "Final energies are single points by PySCF, in the def2-TZVPD basis with density fitting, in SMD's continuum of water at 25 °C, with SMD18's radii for Br and I and at least 2 Å for each metal. Elements past Kr have def2's scalar-relativistic core potentials, and there is no other relativity, no spin–orbit coupling and no counterpoise correction. The second continuum is C-PCM, with 1.2 times the van der Waals radii (1.32 Å for H, and at least 2.4 Å for metals) and no surface tensions. The values in a vacuum are on the same structures. There most ions with two or more negative charges don't bind their last electrons, which only the basis holds in. CCSD(T) is a composite estimate of its basis limit in a vacuum, with ωB97M-V's solvation energy added: Hartree–Fock in quadruple zeta, MP2's correlation extrapolated from triple and quadruple zeta (both by PySCF), and Psi4's DLPNO-CCSD(T) less its local MP2 in triple zeta, with its normal cut-offs, but for a tight one on pairs and looser ones on triples. The bases are jun-cc-pV(n+d)Z for H, B to F and Al to Cl, cc-pwCVnZ for the d block, and aug-cc-pwCVnZ less its highest diffuse shell for the heavier p block, with core potentials from Cu on. The d block's outer cores and the heavier p block's d shells are correlated, and other cores are frozen. On 14 small reactions of ours, the local approximation was 0.014 eV (0.6% of their mean size) from canonical CCSD(T) on average, and at most 0.04 eV (3%), and bound every complex a little too weakly. The local approximation can err more for a metal's oxo ions than for other species. On seven such reactions it was within 0.04 eV of canonical CCSD(T) for four, and off by 1.0, 2.2 and 2.3 powers of ten for the rest, the last being for HMnO₄'s pKa with no outer waters, which it puts at −2.0 against the canonical −4.3 (about 50% off).", "water": "With outer waters, a water molecule's chemical potential is the step from (H₂O)₁₂ to (H₂O)₁₃, by the means of about 16 searches of each. Without them, it's that of one molecule in the continuum, at 55.34 mol/L.", "properties": "Charges, spins and Wiberg's bond orders are of ωB97M-V's orbitals in SMD, in intrinsic atomic orbitals that are built on the free atoms' Hartree–Fock orbitals. The frontier levels are that calculation's too, where the lowest empty one is often a diffuse state, and the dipole is about the centre of mass.", "tests": "Of 464 species that were searched again with twice the starts, 13 came out over 14 kJ/mol lower with outer waters, which is 2.5 powers of ten in a constant, and 13 as much higher. The largest fall was 25 kJ/mol. Of 925 searches of outer waters on ions that had several, 1 ended over 25 kJ/mol above their middle one, or the lower of two. Such a stray is left out, but wouldn't be noticed in a complex with a ligand, which nearly always has only one. In 189 reactions with no outer waters, ωB97M-V/def2-QZVPPD was 2.9 kJ/mol from the main method on average (4.2% of their free energies' mean size). In 189 reactions with no outer waters, ωB97M-V by Psi4 was 0.9 kJ/mol from the main method on average (1.3% of their free energies' mean size).", "runs": "The runs below include those on rival forms, whose warnings needn't apply to the forms that are used."}, "results": [{"model": "with 12 outer waters", "equation": "[NbOF₂(OH)₂(H₂O)]⁻ + HF ⇌ [NbOF₃(OH)(H₂O)]⁻ + H₂O", "known_error": "We found too few measured constants of this sort to check it. As a rough guide, this is the check of our binding constants. Against 553 binding constants that were measured, or follow from measured constants, ωB97M-V's values with 12 outer waters were 2.5 powers of ten off on average (50% of their mean size), with a mean error of +1.8.", "scatter": "Independent searches of one solute's outer waters scatter by about 6 kJ/mol, which here is a standard deviation of about 1.5 in the value.", "log₁₀ K of exchange": {"ωB97M-V": 4.3, "PBE0-D3(BJ)": 3.9, "r²SCAN-D4": 2.7, "CCSD(T)": 4.2}, "agreement": "The 4 methods agree in sign, and span 1.6, or 37% of ωB97M-V's value. They share the structures and the model of the water, whose errors aren't in that spread."}, {"model": "with no outer waters", "equation": "[NbOF₂(OH)₂(H₂O)]⁻ + HF ⇌ [NbOF₃(OH)(H₂O)]⁻ + H₂O", "known_error": "We found too few measured constants of this sort to check it. As a rough guide, this is the check of our binding constants. Against 553 binding constants that were measured, or follow from measured constants, ωB97M-V's values with no outer waters were 9.3 powers of ten off on average (185% of their mean size), with a mean error of +9.3.", "log₁₀ K of exchange": {"ωB97M-V": 10.5, "PBE0-D3(BJ)": 10.5, "r²SCAN-D4": 11.2, "LC-ωPBE-D3(BJ)": 10.9, "CCSD(T)": 10.3}, "agreement": "The 5 methods agree in sign, and span 0.9, or 9% of ωB97M-V's value. They share the structures and the model of the water, whose errors aren't in that spread.", "in_another_continuum": {"ωB97M-V in C-PCM": 10.6}}], "free_energy's_parts_kJ_per_mol": {"ωB97M-V energy in a vacuum": -76.4, "ωB97M-V SMD solvation": 1.5, "B3LYP-D4 nuclear motion, with spin and symmetry": 15.2, "total with no outer waters": -59.8, "ωB97M-V change to the model with outer waters": 35.1, "total with 12 outer waters": -24.7}, "species": [{"species": "[NbOF₂(OH)₂(H₂O)]⁻", "spin": "singlet", "coordination_number": 6, "shape": "distorted octahedral", "opposite_each_other": ["F and OH", "F and OH", "H₂O and O"], "bonds_to_the_centre": [{"donor": "F", "B3LYP-D4_lengths_Å": [1.987, 1.997], "ωB97M-V_bond_orders": [0.56, 0.54]}, {"donor": "O", "B3LYP-D4_lengths_Å": [1.743], "ωB97M-V_bond_orders": [1.75]}, {"donor": "OH", "B3LYP-D4_lengths_Å": [1.972, 1.989], "ωB97M-V_bond_orders": [0.78, 0.71]}, {"donor": "H₂O", "B3LYP-D4_lengths_Å": [2.494], "ωB97M-V_bond_orders": [0.15]}], "ωB97M-V_charges_e": {"Nb": 1.89, "F, on average": -0.62, "OH, on average": -0.49, "O": -0.75, "H₂O": 0.1}, "most_positive_proton": {"on": "O", "ωB97M-V_charge_e": 0.426, "B3LYP-D4_bond_length_Å": 0.97}, "ωB97M-V_levels_eV": {"highest filled": -10.596, "lowest empty": 0.787}, "ωB97M-V_dipole_D": 6.46, "ωB97M-V_SMD_solvation_energy_kJ_per_mol": -312.4, "CCSD_T1_diagnostic": 0.0203, "B3LYP-D4_zero_point_energy_kJ_per_mol": 144.6, "symmetry_number": 1, "searched": {"relaxations by the learned potential": 528, "constitutions ranked by DFT": 25, "forms that DFT began to relax": 15}, "other_forms": [{"form": "[NbOF₂(OH)₂]⁻", "spin": "singlet", "shape": "square pyramidal", "donors": {"F": 2, "OH": 2, "O": 1}, "free_energy_above_it_with_no_outer_waters_kJ_per_mol": {"ωB97M-V": 2.6, "PBE0-D3(BJ)": -4.2, "r²SCAN-D4": 2.3, "LC-ωPBE-D3(BJ)": -2.0}}], "its_clusters_with_outer_waters": [{"hydrogen_bonds_given_to_the_outer_waters": 4, "hydrogen_bonds_taken_from_them": 6, "ωB97M-V_charge_on_them_e": -0.12, "B3LYP-D4_bonds_to_the_centre_Å": {"F": [1.994, 2.019], "O": [1.75], "OH": [1.945, 2.018], "H₂O": [2.37]}, "ωB97M-V_chemical_potential_less_that_with_no_outer_waters_kJ_per_mol": -7.7}]}, {"species": "HF", "spin": "singlet", "most_positive_proton": {"on": "F", "ωB97M-V_charge_e": 0.511, "B3LYP-D4_bond_length_Å": 0.936}, "ωB97M-V_most_negative_donor's_charge_e": -0.51, "ωB97M-V_levels_eV": {"highest filled": -14.327, "lowest empty": 2.126}, "ωB97M-V_dipole_D": 2.17, "ωB97M-V_SMD_solvation_energy_kJ_per_mol": -17.9, "CCSD_T1_diagnostic": 0.01, "B3LYP-D4_zero_point_energy_kJ_per_mol": 23.4, "symmetry_number": 1, "searched": {"relaxations by the learned potential": 88, "constitutions ranked by DFT": 1, "forms that DFT began to relax": 1}, "its_clusters_with_outer_waters": [{"hydrogen_bonds_given_to_the_outer_waters": 1, "hydrogen_bonds_taken_from_them": 2, "ωB97M-V_charge_on_them_e": 0.17, "ωB97M-V_chemical_potential_less_that_with_no_outer_waters_kJ_per_mol": -12.1}, {"hydrogen_bonds_given_to_the_outer_waters": 1, "hydrogen_bonds_taken_from_them": 1, "ωB97M-V_charge_on_them_e": 0.16, "ωB97M-V_chemical_potential_less_that_with_no_outer_waters_kJ_per_mol": -9.1}, {"hydrogen_bonds_given_to_the_outer_waters": 1, "hydrogen_bonds_taken_from_them": 2, "ωB97M-V_charge_on_them_e": 0.17, "ωB97M-V_chemical_potential_less_that_with_no_outer_waters_kJ_per_mol": -8.6}]}, {"species": "[NbOF₃(OH)(H₂O)]⁻", "spin": "singlet", "coordination_number": 6, "shape": "distorted octahedral", "opposite_each_other": ["F and F", "F and OH", "H₂O and O"], "bonds_to_the_centre": [{"donor": "F", "B3LYP-D4_lengths_Å": [1.965, 1.967, 1.977], "ωB97M-V_bond_orders": [0.59, 0.59, 0.57]}, {"donor": "O", "B3LYP-D4_lengths_Å": [1.739], "ωB97M-V_bond_orders": [1.77]}, {"donor": "OH", "B3LYP-D4_lengths_Å": [1.962], "ωB97M-V_bond_orders": [0.8]}, {"donor": "H₂O", "B3LYP-D4_lengths_Å": [2.488], "ωB97M-V_bond_orders": [0.15]}], "ωB97M-V_charges_e": {"Nb": 1.92, "F, on average": -0.61, "O": -0.74, "OH": -0.46, "H₂O": 0.1}, "most_positive_proton": {"on": "O", "ωB97M-V_charge_e": 0.428, "B3LYP-D4_bond_length_Å": 0.971}, "ωB97M-V_levels_eV": {"highest filled": -11.022, "lowest empty": 0.79}, "ωB97M-V_dipole_D": 9.08, "ωB97M-V_SMD_solvation_energy_kJ_per_mol": -298.1, "CCSD_T1_diagnostic": 0.0203, "B3LYP-D4_zero_point_energy_kJ_per_mol": 118.8, "symmetry_number": 1, "searched": {"relaxations by the learned potential": 528, "constitutions ranked by DFT": 17, "forms that DFT began to relax": 16}, "other_forms": [{"form": "[NbOF₃(OH)]⁻", "spin": "singlet", "shape": "square pyramidal", "donors": {"F": 3, "O": 1, "OH": 1}, "free_energy_above_it_with_no_outer_waters_kJ_per_mol": {"ωB97M-V": 7.2, "PBE0-D3(BJ)": 1.1, "r²SCAN-D4": 8.6, "LC-ωPBE-D3(BJ)": 2.4}}], "B3LYP-D4_harmonic_wavenumbers_cm⁻¹": "76 108 116 134 175 198 203 226 246 256 261 373 388 472 500 524 528 562 626 921 1578 3757 3797 3831", "B3LYP-D4_atoms_Å": "Nb 0.000 0.000 0.000; F 1.516 0.540 -1.148; F 1.371 -0.290 1.380; F -1.101 1.017 -1.271; O -0.275 -1.629 -0.541; O -1.399 0.124 1.370; O 0.368 2.333 0.782; H -1.521 0.951 1.861; H 1.149 2.457 1.346; H 0.470 2.987 0.071", "its_clusters_with_outer_waters": [{"hydrogen_bonds_given_to_the_outer_waters": 3, "hydrogen_bonds_taken_from_them": 7, "ωB97M-V_charge_on_them_e": -0.12, "B3LYP-D4_bonds_to_the_centre_Å": {"F": [1.953, 1.961, 1.996], "O": [1.753], "OH": [1.965], "H₂O": [2.38]}, "ωB97M-V_chemical_potential_less_that_with_no_outer_waters_kJ_per_mol": 8.3}], "the_first_cluster's_B3LYP-D4_atoms_Å": "Nb 0.000 0.000 0.000; F 1.801 -0.253 -0.731; F 0.961 0.046 1.749; F -0.621 0.454 -1.795; O -0.526 -1.672 0.028; O -1.540 0.834 0.891; O 0.757 2.253 -0.111; H -1.476 1.473 1.647; H 0.895 2.714 0.760; H 0.200 2.879 -0.637; O -3.317 -4.782 0.153; H -4.215 -4.590 -0.157; H -3.098 -4.045 0.775; O 2.961 1.534 2.922; H 2.345 0.894 2.512; H 3.034 1.250 3.846; O -1.293 2.317 3.152; H -1.023 1.528 3.695; H -2.060 2.709 3.595; O -1.801 -2.192 4.355; H -2.046 -2.409 3.421; H -2.647 -2.064 4.810; O -3.941 -0.416 1.311; H -4.322 -0.028 2.113; H -3.097 0.079 1.163; O -2.480 -2.691 1.735; H -1.720 -2.406 1.177; H -3.121 -1.945 1.626; O 1.074 3.491 2.286; H 0.239 3.170 2.694; H 1.774 2.903 2.649; O -0.875 3.951 -1.530; H -0.882 4.887 -1.280; H -1.745 3.575 -1.236; O -1.344 -3.805 -1.641; H -2.054 -4.202 -1.092; H -1.022 -3.057 -1.096; O -3.049 2.553 -0.718; H -2.555 1.912 -0.156; H -3.674 2.984 -0.116; O -0.251 0.087 4.248; H 0.245 -0.039 3.416; H -0.837 -0.707 4.309; O -0.212 2.409 -3.772; H -0.415 3.114 -3.122; H -0.297 1.604 -3.230"}], "run_times": ["a search by a learned potential (OrbMol-v2, with a cheap continuum), with single points by B3LYP-D4 in C-PCM water in PySCF, 4 runs (2 to 11 atoms): 18 to 103 s each on 8 vCPUs (AMD EPYC, Intel Xeon).", "relaxation of the likeliest forms by B3LYP-D4 in C-PCM water, in PySCF, 3 runs (11 atoms): 64 to 527 s each on 8 vCPUs (AMD EPYC, Intel Xeon).", "a search by a learned potential (OrbMol-v2, with a cheap continuum), with single points and forces by B3LYP-D4 in C-PCM water in PySCF, 2 runs (13 to 14 atoms): 129 to 158 s each on 8 vCPUs (AMD EPYC).", "a search by a learned potential (OrbMol-v2, with a cheap continuum and a closed-shell stand-in for the centre), with single points by B3LYP-D4 in C-PCM water in PySCF (11 atoms): 62 s on 8 vCPUs (AMD EPYC).", "a search by a learned potential (OrbMol-v2, with a cheap continuum and a closed-shell stand-in for the centre), with single points and forces by B3LYP-D4 in C-PCM water in PySCF, 2 runs (13 to 14 atoms): 117 to 167 s each on 8 vCPUs (AMD EPYC).", "relaxation of the likeliest forms by B3LYP-D4 in C-PCM water, in PySCF, 5 runs (2 to 10 atoms): 16 to 377 s each on 4 vCPUs (AMD EPYC, Intel Xeon).", "vibrations by B3LYP-D4 in C-PCM water, in PySCF, 6 runs (2 to 11 atoms): 5 to 258 s each on 4 vCPUs (AMD EPYC, Intel Xeon).", "def2-TZVPD single points in PySCF, in four functionals in SMD water, and in ωB97M-V also in C-PCM and a vacuum, 18 runs (2 to 11 atoms): 9 to 267 s each on 4 vCPUs (AMD EPYC, Intel Xeon).", "a search for forms with more bound waters by a learned potential (OrbMol-v2, with a cheap continuum), with single points by B3LYP-D4 in C-PCM water in PySCF, 2 runs (13 to 14 atoms): 32 to 39 s each on 8 vCPUs (AMD EPYC).", "a search of outer waters by a learned potential (OrbMol-v2, with a cheap continuum), 5 runs (38 to 47 atoms): 374 to 795 s each on 32 vCPUs (AMD EPYC, Intel Xeon).", "relaxation with outer waters by B3LYP-D4 in C-PCM water, in PySCF, 7 runs (38 to 47 atoms): 313 to 782 s each on 16 vCPUs (AMD EPYC, Intel Xeon).", "a search of outer waters by a learned potential (OrbMol-v2, with a cheap continuum), with a closed-shell stand-in for the centre, 2 runs (46 to 47 atoms): 809 to 975 s each on 32 vCPUs (AMD EPYC, Intel Xeon).", "vibrations with outer waters by B3LYP-D4 in C-PCM water, in PySCF, 7 runs (38 to 47 atoms): 856 to 1,364 s each on 32 vCPUs (AMD EPYC).", "def2-TZVPD single points in PySCF, in three functionals in SMD water, 2 runs (46 to 47 atoms): 736 to 903 s each on 16 vCPUs (AMD EPYC).", "def2-TZVPD single points in PySCF, in three functionals in SMD water, 3 runs (38 atoms): 551 to 857 s each on 8 vCPUs (AMD EPYC, Intel Xeon)."]}